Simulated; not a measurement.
{"formula": "Zr2AlSi2", "space_group": "Immm", "property": "plasma frequency and Fermi velocity", "method": {"name": "r²SCAN", "program": "The DFT code and BoltzTraP2 26.3.1", "known_error": "In our tests on 28 metals, its plasma frequencies missed the measured ones by 13% in the median and were mostly too high, most of all in the magnets Fe and FeSn, at 1.7 and 2.6 times the measured."}, "notes": ["BoltzTraP2 interpolated the bands from 356 irreducible k-points. The sums over the Fermi surface are at 300 K, without spin–orbit coupling. The plasma frequency is Drude's, unscreened. All electrons are taken to have one mean free path λ, which isn't calculated. Correlations that make electrons heavier are left out."], "values": {"plasma_frequency_eV": 4.14, "rms_fermi_velocity_1e5_m_per_s": 5.21, "resistivity_times_mean_free_path_1e-16_ohm_m2": 16.4, "lowest_plasma_frequency_eV": 3.46, "highest_plasma_frequency_eV": 4.59, "resistivity_times_mean_free_path_along_best_axis_1e-16_ohm_m2": 14.5, "resistivity_times_mean_free_path_along_worst_axis_1e-16_ohm_m2": 20.9}, "structure": {"cell": {"a": 3.873, "b": 5.6, "c": 7.916}, "sites": [["Zr", "4i", 0, 0, 0.2909], ["Al", "2b", 0, 0.5, 0.5], ["Si", "4g", 0, 0.2872, 0]], "relaxed_in": "r²SCAN", "starting_structure": "a calculated one, made by putting other elements into a structure from the Materials Project or the Crystallography Open Database and relaxing it with the learned potential PET-OMat"}, "ground_state": {"method": "r²SCAN", "program": "dft", "energy_above_hull_meV_per_atom": 4, "magnetic_order": "none"}, "notes_on_the_results": {"notes": ["The plasma frequency is 4.59 eV along b, 4.28 along c and 3.46 along a, with a root mean square of 4.14. On their own k-mesh, these sums have 0.42 states per eV and atom at the Fermi level.", "The resistivity times λ is 14.5 × 10⁻¹⁶ Ω m² along b, 15.2 along c and 20.9 along a, with a harmonic mean of 16.4."]}, "run_times": {"this_property": ["r²SCAN single point with band energies, 3 runs (5 atoms, 576 k-points): from 10 s (bands at 356 k-points) to 14 s (bands at 152 k-points) on 4 vCPUs (AMD EPYC), summing to 37 s.", "BoltzTraP2, band interpolation and Boltzmann transport, 2 runs (5 atoms, 3 bands): 8 s (152 irreducible k-points) and 9 s (356 irreducible k-points) on 4 vCPUs (AMD EPYC).", "Together these used 3.6 vCPU-minutes."]}}